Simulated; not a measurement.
{"formula": "LiSn3Cl7", "space_group": "C222_1", "property": "electric field gradients and quadrupole couplings", "method": {"name": "r²SCAN+rVV10", "program": "dft", "known_error": "In our tests on 74 crystals, 83 quadrupole couplings of various elements lay typically 10% from the measured ones, and within 25% four times in five, though small ones can be far off."}, "notes": ["The gradients are for atoms at rest. Vzz is the tensor's principal value of largest size. A coupling is the size of eQVzz/h, for the isotope's tabulated quadrupole moment Q (Stone, IAEA, INDC(NDS)-0833, 2021). A site's number counts its element's sites in the structure's order.", "Spin–orbit coupling is left out, which can move the gradients at and beside Sn. In our tests it moved some heavy elements' by next to nothing, and Bi's in Bi₂Se₃ by over half.", "The remaining notes are on the crystal's structure and ground state.", "The gap of a halide in r²SCAN+rVV10 is typically 25 to 35% too narrow, by our tests.", "With spin–orbit coupling a gap in r²SCAN+rVV10 is usually too narrow, so it needn't be nearer the real one than the gap without."], "caution": "Some of these results are doubtful; see the notes after them.", "structure": {"cell": {"a": 9.861, "b": 13.188, "c": 9.389}, "sites": [["Li", "4a", 0.0077, 0, 0], ["Sn", "4a", 0.5733, 0, 0], ["Sn", "8c", 0.2107, 0.2048, 0.2041], ["Cl", "4b", 0, 0.0628, 0.25], ["Cl", "4b", 0, 0.3335, 0.25], ["Cl", "4b", 0, 0.6119, 0.25], ["Cl", "8c", 0.1676, 0.1404, 0.95], ["Cl", "8c", 0.2168, 0.1173, 0.5542]], "relaxed_in": "r²SCAN+rVV10", "starting_structure": "a calculated one from the Alexandria database"}, "values": {"sites": {"Li": {"Vzz_1e21_V_per_m2": 0.027, "asymmetry": 0.83, "isotope": "7Li", "quadrupole_coupling_size_MHz": 0.026, "highest_NQR_line_MHz": 0.014}, "Sn1": {"Vzz_1e21_V_per_m2": -9.31, "asymmetry": 0.73}, "Sn2": {"Vzz_1e21_V_per_m2": -11.1, "asymmetry": 0.23}, "Cl1": {"Vzz_1e21_V_per_m2": -3.83, "asymmetry": 0.41, "Vzz_axis": "at 24° to its shortest bond (to Li)", "isotope": "35Cl", "quadrupole_coupling_size_MHz": 7.56, "highest_NQR_line_MHz": 3.89}, "Cl2": {"Vzz_1e21_V_per_m2": -6.09, "asymmetry": 0.18, "Vzz_axis": "at 80° to its shortest bond (to Sn)", "isotope": "35Cl", "quadrupole_coupling_size_MHz": 12.0, "highest_NQR_line_MHz": 6.05}, "Cl3": {"Vzz_1e21_V_per_m2": 4.24, "asymmetry": 0.37, "Vzz_axis": "at 35° to its shortest bond (to Sn)", "isotope": "35Cl", "quadrupole_coupling_size_MHz": 8.38, "highest_NQR_line_MHz": 4.28}, "Cl4": {"Vzz_1e21_V_per_m2": 8.97, "asymmetry": 0.23, "Vzz_axis": "towards a neighbouring Sn", "isotope": "35Cl", "quadrupole_coupling_size_MHz": 17.7, "highest_NQR_line_MHz": 8.93}, "Cl5": {"Vzz_1e21_V_per_m2": 8.75, "asymmetry": 0.72, "Vzz_axis": "at 12° to its shortest bond (to Sn)", "isotope": "35Cl", "quadrupole_coupling_size_MHz": 17.3, "highest_NQR_line_MHz": 9.36}}}, "ground_state": {"method": "r²SCAN+rVV10", "program": "dft", "energy_above_hull_meV_per_atom": 65, "magnetic_order": "none"}, "notes_on_the_results": {"notes": ["By Löwdin's projections, Cl2's p orbital along the axis of Vzz holds 1.90 electrons, and the two across it 1.76 each on average; Cl4's p orbital along the axis of Vzz holds 1.70 electrons, and the two across it 1.91 each on average; Cl5's p orbital along the axis of Vzz holds 1.69 electrons, and the two across it 1.88 each on average. These counts move charge from anions to cations, so they compare only between sites with like neighbours, and to about 0.03 electron. In our tests such counts followed large changes of a gradient, but not always those of about 10%.", "Where the asymmetry is near 1, Vzz's sign and axis say little."]}, "run_times": {"this_property": ["r²SCAN+rVV10 single point with electric field gradients (22 atoms, 60 k-points): 21 s on 16 vCPUs (Intel Xeon).", "r²SCAN+rVV10 single point (22 atoms, 60 k-points): 28 s on 16 vCPUs (Intel Xeon).", "Together these used 13 vCPU-minutes."]}}